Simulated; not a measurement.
{"formula": "Hf2MnB2", "space_group": "P4/mbm", "property": "electric field gradients and quadrupole couplings", "method": {"name": "r²SCAN", "program": "dft", "known_error": "In our tests on 74 crystals, 83 quadrupole couplings of various elements lay typically 10% from the measured ones, and within 25% four times in five, though small ones can be far off."}, "notes": ["The gradients are for atoms at rest. Vzz is the tensor's principal value of largest size. A coupling is the size of eQVzz/h, for the isotope's tabulated quadrupole moment Q (Stone, IAEA, INDC(NDS)-0833, 2021).", "Spin–orbit coupling is left out, which can move the gradients at and beside Hf. In our tests it moved some heavy elements' by next to nothing, and Bi's in Bi₂Se₃ by over half."], "caution": "Some of these results are doubtful; see the notes after them.", "values": {"sites": {"Hf": {"Vzz_1e21_V_per_m2": -8.71, "asymmetry": 0.44, "isotope": "177Hf", "quadrupole_coupling_size_MHz": 709, "highest_NQR_line_MHz": 149}, "Mn": {"Vzz_1e21_V_per_m2": 3.1, "asymmetry": 0.0, "isotope": "55Mn", "quadrupole_coupling_size_MHz": 24.7, "highest_NQR_line_MHz": 7.42}, "B": {"Vzz_1e21_V_per_m2": -0.21, "asymmetry": 0.2, "Vzz_axis": "at right angles to c (towards a neighbouring B)", "isotope": "11B", "quadrupole_coupling_size_MHz": 0.207, "highest_NQR_line_MHz": 0.104}}}, "structure": {"cell": {"a": 6.071, "c": 3.336}, "sites": [["Hf", "4g", 0.1851, 0.6851, 0], ["Mn", "2b", 0, 0, 0.5], ["B", "4h", 0.3947, 0.8947, 0.5]], "relaxed_in": "r²SCAN", "starting_structure": "a calculated one, made by putting other elements into a structure from the Materials Project or the Crystallography Open Database and relaxing it with the learned potential PET-OMat"}, "ground_state": {"method": "r²SCAN", "program": "dft", "energy_above_hull_meV_per_atom": 63, "magnetic_order": "none"}, "notes_on_the_results": {"notes": ["By Löwdin's projections, B's p orbital along the axis of Vzz holds 0.90 electrons, and the two across it 0.93 each on average. These counts move charge from anions to cations, so they compare only between sites with like neighbours, and to about 0.03 electron. In our tests an imbalance of under 0.2 electron followed the gradient poorly.", "At Hf and Mn, a coarser mesh of k-points may change the gradient by up to a quarter, or by 0.04 × 10²¹ V/m² where it is small."]}, "run_times": {"this_property": ["r²SCAN single point with electric field gradients (10 atoms, 3,136 k-points): 23 s on 16 vCPUs (AMD EPYC).", "r²SCAN single point with electric field gradients (10 atoms, 1,536 k-points): 43 s on 4 vCPUs (AMD EPYC).", "r²SCAN single point (10 atoms, 704 k-points): 38 s on 4 vCPUs (AMD EPYC).", "Together these used 12 vCPU-minutes."]}}